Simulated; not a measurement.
{"formula": "Mg16IrAl12", "space_group": "R3m", "property": "Bader charges", "method": {"name": "r²SCAN, with Bader's analysis of the density", "program": "our DFT code", "known_error": "In our tests on over 100 crystals, our DFT code's and VASP's mean charges of an element differed by 0.01 e in the median, and by about 0.3 e at most, in perchlorates, where our DFT code's match a calculation with all the electrons."}, "notes": ["Sites are numbered by element in the order of the structure's list, and are given only where an element's atoms differ by 0.05 e or more.", "A Bader charge is not an oxidation state: in a salt it's usually smaller, and in an alloy it also counts how the atoms share the space.", "Our own script averages the atoms' charges, and gives any maximum of the density on a bond between two like atoms of a non-metal or metalloid to those atoms.", "Electrons between the atoms, as in an electride, count as an atom's unless the density has a maximum there.", "The values leave out spin–orbit coupling."], "structure": {"cell": {"a": 14.43, "c": 9.261}, "sites": [["Mg", "3a", 0, 0, 0], ["Mg", "9b", 0.0832, 0.9168, 0.4919], ["Mg", "9b", 0.1193, 0.8807, 0.8974], ["Mg", "9b", 0.1967, 0.8033, 0.1336], ["Mg", "18c", 0.0425, 0.3567, 0.3785], ["Ir", "3a", 0, 0, 0.2778], ["Al", "9b", 0.2028, 0.7972, 0.6217], ["Al", "9b", 0.2696, 0.7304, 0.3978], ["Al", "18c", 0.153, 0.486, 0.8634]], "relaxed_in": "r²SCAN", "starting_structure": "a calculated one from the Alexandria database"}, "values": {"mean_charges_e": {"Mg": 1.4, "Ir": -3.84, "Al": -1.54}, "charges_of_unlike_sites_e": {"Mg1": 1.55, "Mg2": 1.47, "Mg3": 1.44, "Mg4": 1.27, "Mg5": 1.38, "Al1": -1.6, "Al2": -2.03, "Al3": -1.27}, "mean_basin_volumes_Å3": {"Mg": 7.9, "Ir": 39.1, "Al": 32.5}}, "ground_state": {"method": "r²SCAN", "program": "our DFT code", "energy_above_hull_meV_per_atom": 53, "magnetic_order": "none"}, "run_times": {"this_property": ["Our DFT code, r²SCAN single point with Bader charges (29 atoms, 6×6×6 k-mesh): 72 s on 16 vCPUs (Intel Xeon)."]}}